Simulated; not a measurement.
{"formula": "Na4In3RuO8", "space_group": "R-3m", "property": "relaxed structure and formation energy", "method": {"name": "r²SCAN", "program": "dft", "known_error": "On oxides and halides in our tests, it missed measured formation enthalpies by 0.07 eV per atom and volumes by 1% on average. Its competing phases and elements may have used any of our builds. Put on one zero, their energies agreed within 0.13 meV per atom in nine of ten, but about one magnetic run in fifty ended in another state."}, "notes": ["A learned potential took the relaxation's first steps, and DFT finished it. No distortion of lower symmetry was looked for, except any that an order of spins or orbitals brings, so the crystal may be unstable against one.", "The hull is built from a list of measured and predicted phases of these elements, in the same method. Most of those were relaxed by a learned potential and then loosely by DFT, which in a few left the potential's cell as it was.", "In our tests the cohesive energies of 22 transition metals missed by 0.4 eV per atom on average, and a compound carries its elements' errors in proportion.", "A label such as Na1 counts that element's sites, in the structure's order.", "The formation energy is relative to bcc Na, tetragonal In, hcp Ru and O₂ molecules.", "Our list of phases has no other structure of this formula, so none was compared.", "The calculation leaves out spin–orbit coupling, which is strong on Ru, and can change or remove the moments, and with them the order and any gap.", "r²SCAN can choose the wrong magnetic order, or give one to a crystal that really has none."], "caution": "Some of these results are doubtful; see the notes after them.", "values": {"formation_energy_eV_per_atom": -1.716, "energy_above_hull_meV_per_atom": 37, "cohesive_energy_eV_per_atom": 4.25, "band_gap_eV": 0.36, "density_g_per_cm3": 5.75, "volume_Å3_per_atom": 12.01, "magnetic_order": "ferromagnetic", "kind_of_order_is_decided_in_this_method": false, "net_moment_μB_per_formula_unit": 1.0, "dimensions_of_bonding": 3, "is_polar": false, "nearest_neighbours_Å": {"Ru–O": 2.12, "In–O": 2.19, "Na–O": 2.4}, "neighbours": {"Na1": "6 O at 2.47 Å [NaO₆ octahedron, angles 84 to 96°]", "Na2": "6 O at 2.40 Å [NaO₆ octahedron, angles 81 to 99°]", "In": "6 O (2 at 2.19 and 4 at 2.20 Å) [InO₆ octahedron, angles 82 to 98°]", "Ru": "6 O at 2.12 Å [RuO₆ octahedron, angles 86 to 94°]", "O1": "3 In at 2.19 Å and 3 Na at 2.40 Å", "O2": "1 Ru at 2.12 Å, 2 In at 2.20 Å and 3 Na (2 at 2.40 and 1 at 2.47 Å)"}, "shortest_distances_of_other_pairs_Å": {"Na–Na": 3.21, "In–In": 3.21, "In–Ru": 3.21, "Na–In": 3.26, "Na–Ru": 3.26}, "lowest_mixture_of_other_formulas": [{"formula": "NaInO2", "space_group": "R-3m", "share_of_atoms": 0.75, "formation_energy_eV_per_atom": -1.88, "structure_is_from": "the Materials Project"}, {"formula": "Na2RuO3", "space_group": "C2/c", "share_of_atoms": 0.188, "formation_energy_eV_per_atom": -1.533, "structure_is_from": "the Materials Project"}, {"formula": "RuO2", "space_group": "P4_2/mnm", "share_of_atoms": 0.047, "formation_energy_eV_per_atom": -1.193, "structure_is_from": "the Materials Project"}, {"formula": "Ru", "share_of_atoms": 0.016}], "energy_above_that_mixture_meV_per_atom": 37}, "structure": {"cell": {"a": 6.426, "c": 16.119}, "sites": [["Na", "3a", 0, 0, 0], ["Na", "9e", 0.5, 0, 0], ["In", "9d", 0.5, 0, 0.5], ["Ru", "3b", 0, 0, 0.5], ["O", "6c", 0, 0, 0.2391], ["O", "18h", 0.1615, 0.8385, 0.5699]], "relaxed_in": "r²SCAN", "before_relaxation": {"source": "a calculated one from the Alexandria database", "space_group": "R-3m", "cell": {"a": 6.519, "c": 16.388}, "sites": [["Na", "3a", 0, 0, 0], ["Na", "9e", 0.5, 0, 0], ["In", "9d", 0.5, 0, 0.5], ["Ru", "3b", 0, 0, 0.5], ["O", "6c", 0, 0, 0.2393], ["O", "18h", 0.16, 0.84, 0.5693]]}}, "notes_on_the_results": {"notes": ["The lowest orders that were compared lie within 1 meV per magnetic atom of each other, so in this method the crystal would order only below about 10 K, if at all, unless other pairs of spins couple more strongly.", "Through its 6 O, Na1 shares edges with 6 Na and 6 In, and corners with 6 Ru. Through its 6 O, Na2 shares edges with 6 Na, 4 In and 2 Ru, and corners with 6 In. Through its 6 O, In shares edges with 6 Na, 4 In and 2 Ru, and corners with 6 Na. Through its 6 O, Ru shares edges with 6 Na and 6 In, and corners with 6 Na.", "The magnetic order is undecided, since the lowest states are too close to rank with confidence.", "The gap depends on the order: in r²SCAN and on the same k-points, another state, with opposed spins and no net moment, has a gap that is 0.24 eV wider.", "Whether the band gap is direct is left open, since the calculated cell is nearly 4 copies of a smaller one, whose bands it folds together.", "Without a U, the gap in r²SCAN of a compound with moments on an open d shell can be several times too narrow."]}, "run_times": {"relaxation_and_ground_state": ["The learned potential PET-MAD, first guess at the structure, which DFT may not use (16 atoms): 8 s on 4 vCPUs (AMD EPYC).", "r²SCAN single point, 4 runs: from 11 s (16 atoms, 4×4×4 k-mesh, light settings) to 38 s (32 atoms, 32 k-points, spin-polarised, light settings) on 4 vCPUs (Intel Xeon), summing to 80 s.", "r²SCAN single point, 4 runs (spin-polarised): from 7 s (16 atoms, 6×6×6 k-mesh) to 31 s (32 atoms, 108 k-points) on 16 vCPUs (Intel Xeon), summing to 60 s.", "r²SCAN relaxation (16 atoms, 100 k-points, spin-polarised, 5 steps): 10 s on 16 vCPUs (Intel Xeon).", "r²SCAN single point with band energies, 3 runs (16 atoms, 6×6×6 k-mesh, spin-polarised): from 9 s (bands at 11 k-points) to 17 s (bands at 101 k-points) on 16 vCPUs (Intel Xeon), summing to 38 s.", "Together these used 35 vCPU-minutes."]}}